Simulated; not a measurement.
{"formula": "C18H18Cl2N2O2", "space_group": "P-1", "property": "band gap under pressure", "method": {"name": "r²SCAN+rVV10, from cells of slightly less and more volume with the shape and atoms relaxed, at 0 K", "program": "dft", "known_error": "In our tests of r²SCAN on nine mostly stiff crystals without moments, the gap's dE/d ln V was on average 1.0 eV from the measured one and its dE/dP 7 meV per GPa, though a soft crystal's error per GPa can be many times that."}, "notes": ["Its molecules, chains or layers are only weakly bound to one another, so the modulus, and any slope per GPa, is rough.", "The remaining notes are on the crystal's structure and ground state.", "In a crystal of molecules, the gap in r²SCAN+rVV10 was typically 35 to 45% narrower than by G₀W₀ in our tests."], "caution": "The crystal's structure or ground state is in some doubt; see the notes after the results.", "values": {"gap_slope_with_pressure_meV_per_GPa": -270, "gap_slope_with_log_volume_eV": 3.34, "least_direct_gap_slope_with_log_volume_eV": 1.94, "hydrostatic_bulk_modulus_GPa": 12.4}, "structure": {"cell": {"a": 4.207, "b": 8.692, "c": 11.758, "alpha": 70.17, "beta": 88.07, "gamma": 83.08}, "sites": [["C", "2i", 0.0214, 0.0171, 0.2266], ["C", "2i", 0.0418, 0.2223, 0.031], ["C", "2i", 0.1454, 0.0666, 0.1107], ["C", "2i", 0.1817, 0.6717, 0.9343], ["C", "2i", 0.2044, 0.8781, 0.7368], ["C", "2i", 0.3047, 0.7214, 0.8181], ["C", "2i", 0.3422, 0.3906, 0.4633], ["C", "2i", 0.3931, 0.5449, 0.3817], ["C", "2i", 0.4512, 0.3471, 0.5821], ["H", "2i", 0.0358, 0.332, 0.358], ["H", "2i", 0.098, 0.8956, 0.2898], ["H", "2i", 0.1062, 0.1886, 0.4927], ["H", "2i", 0.2577, 0.5505, 0.9976], ["H", "2i", 0.3211, -0.0155, 0.0833], ["H", "2i", 0.3059, 0.582, 0.2893], ["H", "2i", 0.412, 0.2277, 0.6465], ["H", "2i", 0.4978, 0.854, 0.6109], ["H", "2i", 0.4816, 0.6389, 0.7912], ["O", "2i", 0.3157, 0.9331, 0.6226], ["N", "2i", 0.2014, 0.2772, 0.4246], ["Cl", "2i", 0.197, 0.2884, 0.8852]], "relaxed_in": "r²SCAN+rVV10", "starting_structure": "a measured one from the Crystallography Open Database"}, "ground_state": {"method": "r²SCAN+rVV10", "program": "dft", "energy_above_hull_meV_per_atom": 232, "band_gap_eV": 2.99, "magnetic_order": "none"}, "notes_on_the_results": {"notes": ["With 2% less and more volume (steps of 0.02 in ln V), and the shape and atoms relaxed, the pressure changes by +0.27 and −0.22 GPa, which is a bulk modulus of 12.4 GPa. Each 1% of volume changes a by 0.34%, b by 0.30% and c by 0.33%, and the angles too.", "The r²SCAN+rVV10 gap changes by −67 meV when squeezed and by +66 meV when stretched, so dE/d ln V is 3.34 eV and dE/dP is −269.5 meV per GPa.", "The least direct gap changes by −39 meV when squeezed and by +39 meV when stretched, so its dE/d ln V is 1.94 eV and its dE/dP is −156.6 meV per GPa.", "The remaining notes are on the crystal's structure and ground state.", "Its volume ends 9% smaller and its cell's a ends 6% shorter than in the measured structure from which it began. The calculation leaves out thermal and zero-point expansion."]}, "run_times": {"this_property": ["r²SCAN+rVV10 relaxation in a fixed cell, 11 runs (42 atoms, 108 k-points): from 12 s (3 steps) to 53 s (8 steps) on 16 vCPUs, summing to 5.7 min.", "r²SCAN+rVV10 single point with band energies, 3 runs (42 atoms, 30 k-points, bands at 44 k-points): 6 to 23 s each on 16 vCPUs, summing to 42 s.", "Together these used 1.7 vCPU-hours."]}}